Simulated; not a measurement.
{"title": "Electromigration barriers: the Sc vacancy on Al3Sc(110)", "crystal": {"formula": "Al3Sc", "structure": "L12", "space group": "Pm-3m (221)", "r²SCAN conventional cell's edges in Å, and its angles": [4.087, 4.087, 4.087, 90.0, 90.0, 90.0]}, "face": "An ideal cut, bare and relaxed, with no search for a reconstruction or segregation. It has Al outermost. Of this plane's 2 ideal cuts it's the lowest in r²SCAN, at the exact composition. Those cuts are all between whole layers. A face with only part of its top layer wasn't among them, and can be lower.", "method": "Plane-wave PAW DFT, in a periodic slab of 84 atoms, 8.7 Å thick, with its lowest layers held, about 15 Å of vacuum and a dipole correction, at the perfect crystal's lattice at 0 K, with no spin–orbit coupling or zero-point energy. The learned potential PET-MAD proposed the starting structures, and gives none of the values. Structures and vibrations are r²SCAN's, without spin, with 0.25 eV of Gaussian smearing and k-points about 0.26 Å⁻¹ apart. Energies are single points on an interpolated mesh that is twice as fine, extrapolated from 0.15 eV of smearing to none, each with a search for lower electronic and magnetic states at 0.27 Å⁻¹. PBEsol and RPBE take those structures, scaled to their own volumes of the crystal. The smooth cutoff's middle is 360 eV in r²SCAN and 360 eV in the others. The vibrations of form 2 and the saddle of hop 7 were run separately, in 8 minutes on an H100, and aren't among its listed runs.", "lab_check": "This method missed its lab check. The main method differed from 11 measured barriers of a metal's own adatom, on faces of Al, Cu, Ir, Rh and W, by 22% on average (9 too high), and gave no value for 1 more. Our limit for passing is 20%. Vacancies, formation energies and compounds' faces are unchecked.", "our_tests": "In r²SCAN, on pure metals, larger slabs moved 47 defects' easiest barriers on average by 5% of their mean size (0.29 eV at most, and 8 by over 10%), their formation energies by 10% (0.22 eV, and 22), and 39 activation energies by 4% (0.28 eV, and 7). Denser k-points moved barriers and activation energies by under 1% on average, and δD's prefactor by up to twofold. Compounds' faces weren't tested so. A search can miss a lower form or route. ", "about": "As this defect travels it carries 1 Sc atom the other way. A migration barrier is the highest saddle of the lowest route found on which the defect advances without end, over the lowest form that has the same atoms, which needn't lie on that route. How much it carries depends on its number too, so the activation energy adds its formation energy, with atoms taken from or given to the bulk. That is an effective energy at 300 °C, with the chemical potentials that the bulk's single defects set at the exact composition. δD is its number per area in equilibrium, with its vibrations' entropy, times its diffusion coefficient and an atom's volume, on a terrace with no steps or thermal expansion. Neither δD nor the activation energy is given where it forms for under 0.15 eV in this slab, since a face with so cheap a defect wouldn't stay as it was cut. Rates are from classical harmonic transition-state theory, with the forms in equilibrium with each other, and are poor for barriers under about 0.15 eV. All methods use r²SCAN's vibrations of all the free atoms, in which any mode under 1.0 THz counts as that, but for a saddle's unstable one. Diffusion is that of a walk on the listed hops. A hop with no prefactor of its own takes that of r²SCAN's limiting one, and a form with no vibrations of its own takes the entropy of r²SCAN's lowest. The walk's count of parallel paths can be threefold off. The temperatures stand for a working chip, an accelerated test and the hottest step in making its wiring, at zero pressure. The current's force isn't calculated here. Lengths are in Å, volumes in Å³, charges in e and moments in μB. Bader charges are rough, and are left out where the program found their basins unstable.", "search": {"about": "The potential tried hops of near atoms of either element into an empty site, and of two in a chain where one alone fell back. The defect had to stay within about 5 Å across, with at most three further misplaced atoms or empty sites, and no deeper than 1.6 Å. It sought no saddle over 7 eV. r²SCAN screened the likely hops by single points, and refined the lowest routes by climbing-image elastic bands.", "on the potential": {"forms": 7, "elastic bands": 81}, "in r²SCAN": {"single points": 18, "relaxations": 8, "elastic bands": 11}}, "effective formation energy of its lowest form, eV": {"RPBE": 1.0}, "supercell": [[12.2599, 0.0, 0.0], [0.0, 11.5588, 0.0], [0.0, 0.0, 24.0]], "top layers of the clean face, in r²SCAN": {"Al": {"mean Bader charge": -0.25}, "Sc": {"mean Bader charge": 1.28}}, "forms, with energies over each method's lowest": [{"form": 1, "energy, eV": {"r²SCAN": 0.0, "PBEsol": 0.0, "RPBE": 0.0}, "in r²SCAN": {"parts": [{"part": "Sc vacancy", "site's depth under the top": 1.4, "neighbours": {"Al": "4 at 2.73, 4 at 2.78, 1 at 2.81, 2 at 2.84"}, "neighbours in the perfect cell": {"Al": "5 at 2.87, 6 at 2.90"}, "neighbours' mean Bader charges": {"Al": -0.23}}], "structure": {"elements, in order": "Al30Sc6Al36Sc11", "positions": [[2.0433, 1.4448, 6.5], [2.0433, 4.3345, 6.5], [0.0, 2.8897, 7.9448], [2.0433, 4.3345, 9.3897], [2.0433, 1.4448, 9.3897], [2.0433, 7.2242, 6.5], [2.0433, 10.1139, 6.5], [0.0, 8.6691, 7.9448], [2.0433, 10.1139, 9.3897], [2.0433, 7.2242, 9.3897], [6.13, 1.4448, 6.5], [6.13, 4.3345, 6.5], [4.0866, 2.8897, 7.9448], [6.13, 4.3345, 9.3897], [6.13, 1.4448, 9.3897], [6.13, 7.2242, 6.5], [6.13, 10.1139, 6.5], [4.0866, 8.6691, 7.9448], [6.13, 10.1139, 9.3897], [6.13, 7.2242, 9.3897], [10.2166, 1.4448, 6.5], [10.2166, 4.3345, 6.5], [8.1733, 2.8897, 7.9448], [10.2166, 4.3345, 9.3897], [10.2166, 1.4448, 9.3897], [10.2166, 7.2242, 6.5], [10.2166, 10.1139, 6.5], [8.1733, 8.6691, 7.9448], [10.2166, 10.1139, 9.3897], [10.2166, 7.2242, 9.3897], [0.0, 0.0, 7.9448], [0.0, 5.7794, 7.9448], [4.0866, 0.0, 7.9448], [4.0866, 5.7794, 7.9448], [8.1733, 0.0, 7.9448], [8.1733, 5.7794, 7.9448], [-0.0001, 0.0001, 10.9017], [1.9687, 1.4195, 12.3478], [2.0312, 4.2988, 12.3209], [-0.0001, 2.8363, 13.8798], [1.9502, 4.2344, 15.1319], [1.9061, 1.3847, 15.0833], [0.0, 5.7794, 10.8419], [2.0313, 7.2597, 12.3205], [1.9687, 10.1397, 12.3477], [0.0001, 8.723, 13.8793], [1.9062, 10.1744, 15.0829], [1.9502, 7.3248, 15.1315], [4.0817, 0.0001, 10.8565], [6.13, 1.4702, 12.3514], [6.13, 4.3213, 12.3668], [4.0604, 2.8768, 14.0532], [6.13, 4.3297, 15.1313], [6.1301, 1.4823, 15.1364], [4.0888, 5.7794, 10.8634], [6.1299, 7.2378, 12.367], [6.13, 10.0891, 12.3516], [4.0605, 8.6824, 14.0535], [6.1301, 10.0772, 15.1364], [6.1301, 7.2295, 15.1314], [8.1782, 0.0002, 10.8566], [10.2912, 1.4197, 12.348], [10.2285, 4.2988, 12.321], [8.1996, 2.877, 14.053], [10.3095, 4.2342, 15.1327], [10.3532, 1.3853, 15.0839], [8.1711, 5.7795, 10.8635], [10.2286, 7.2601, 12.3208], [10.291, 10.1396, 12.3476], [8.1995, 8.6824, 14.053], [10.354, 10.1747, 15.0828], [10.3097, 7.3251, 15.132], [0.0, 2.9025, 10.8448], [0.0, 8.6565, 10.845], [-0.0001, 5.7795, 13.6914], [4.0903, 2.8883, 10.9034], [4.064, 0.0003, 13.7224], [4.0904, 8.6706, 10.9035], [4.0204, 5.7796, 13.7368], [8.1695, 2.8883, 10.9032], [8.1959, 0.0003, 13.7224], [8.1695, 8.6706, 10.9034], [8.2395, 5.7797, 13.737]]}}}, {"form": 2, "energy, eV": {"r²SCAN": 0.14, "PBEsol": 0.04, "RPBE": 0.03}, "in r²SCAN": {"parts": [{"part": "Al vacancy", "site's depth under the top": 0.0}, {"part": "Al on Sc's site", "site's depth under the top": 1.4}], "the parts' distances from each other, from an antisite's lattice site": [2.9], "other atoms far off any site, with that distance": [["Al", 1.14]], "its vibrations' entropy over form 1's, in k": 0.4, "its share of these defects at 300 °C": 0.26}}, {"form": 3, "energy, eV": {"r²SCAN": 0.72, "PBEsol": 0.75, "RPBE": 0.56}, "in r²SCAN": {"parts": [{"part": "Al vacancy", "site's depth under the top": 0.0}, {"part": "Sc vacancy", "site's depth under the top": 1.4}, {"part": "Al adatom", "height over the top": 1.16, "straight beneath": "Al, 2.6 down", "neighbours": {"Al": "2 at 2.60, 1 at 2.63, 1 at 2.69"}}], "the parts' distances from each other": [2.9, 2.93, 4.07]}}, {"form": 4, "energy, eV": {"r²SCAN": 0.78, "PBEsol": 0.8, "RPBE": 0.63}, "in r²SCAN": {"parts": [{"part": "Al vacancy", "site's depth under the top": 0.0}, {"part": "Sc vacancy", "site's depth under the top": 1.4}, {"part": "Al adatom", "straight beneath": "Al, 2.6 down", "neighbours": {"Al": "1 at 2.61, 1 at 2.63, 2 at 2.69"}}], "the parts' distances from each other": [2.9, 2.83, 5.73]}}, {"form": 5, "energy, eV": {"r²SCAN": 1.77, "PBEsol": 1.89, "RPBE": 1.54}, "in r²SCAN": {"parts": [{"part": "Sc vacancy", "site's depth under the top": 1.4}, {"part": "Sc vacancy", "site's depth under the top": 1.4}, {"part": "Sc on Al's site", "site's depth under the top": 0.0}, {"part": "Al adatom", "height over the top": 1.12, "straight beneath": "Al, 2.6 down", "neighbours": {"Al": "1 at 2.58, 1 at 2.63, 1 at 2.68, 1 at 2.72", "Sc": "1 at 2.95"}}], "the parts' distances from each other, from an antisite's lattice site": [4.09, 2.9, 4.05, 2.9, 5.81, 2.91]}}, {"form": 6, "energy, eV": {"r²SCAN": 1.89, "PBEsol": 1.7, "RPBE": 1.64}, "in r²SCAN": {"parts": [{"part": "Al vacancy", "site's depth under the top": 0.0}, {"part": "Al on Sc's site", "site's depth under the top": 1.4}, {"part": "Al on Sc's site", "site's depth under the top": 1.4}, {"part": "Sc on Al's site", "site's depth under the top": 0.0}], "the parts' distances from each other, from an antisite's lattice site": [2.9, 2.9, 2.98, 4.09, 2.9, 2.9], "other atoms far off any site, with that distance": [["Sc", 0.64]]}}], "hops, with energies likewise": [{"hop": 1, "from form": 2, "to form": 1, "moves": ["Al goes 1.74 Å, from off the sites to Al's site"], "saddle, eV": {"r²SCAN": 0.19, "PBEsol": 0.13, "RPBE": 0.13}}, {"hop": 2, "from form": 1, "to form": 4, "moves": ["Al goes 3.01 Å, from Al's site to off the sites"], "saddle, eV": {"r²SCAN": 0.93, "PBEsol": 0.88, "RPBE": 0.78}}, {"hop": 3, "from form": 3, "to form": 1, "moves": ["Al goes 2.92 Å, from off the sites to Al's site"], "saddle, eV": {"r²SCAN": 1.05, "PBEsol": 0.99, "RPBE": 0.86}}, {"hop": 4, "from form": 1, "to form": 1, "moves": ["Al goes 3.81 Å, from Al's site to Al's site", "Al goes 3.81 Å, from Al's site to Al's site"], "saddle, eV": {"r²SCAN": 1.07, "PBEsol": 1.04, "RPBE": 0.83}}, {"hop": 5, "from form": 4, "to form": 5, "moves": ["Sc goes 2.48 Å, from Sc's site to Al's site"], "saddle, eV": {"r²SCAN": 1.84, "PBEsol": 1.94, "RPBE": 1.6}}, {"hop": 6, "from form": 3, "to form": 5, "moves": ["Sc goes 2.95 Å, from Sc's site to Al's site"], "saddle, eV": {"r²SCAN": 2.07, "PBEsol": 2.15, "RPBE": 1.81}, "r²SCAN Vineyard prefactor from form 1, THz": 340.0}, {"hop": 7, "from form": 2, "to form": 6, "moves": ["Sc goes 2.53 Å, from Sc's site to Al's site", "Al goes 3.13 Å, from Al's site to Sc's site", "Al goes 1.31 Å, from off the sites to Sc's site"], "saddle, eV": {"r²SCAN": 2.28, "PBEsol": 2.01, "RPBE": 1.88}, "r²SCAN Vineyard prefactor from form 1, THz": 490.0}], "directions": {"along [001]": {"the hops in one period of r²SCAN's route, each in some orientation and sense": [6, 5, 2, 3], "limiting hop": {"r²SCAN": 6, "PBEsol": 7, "RPBE": 6}, "migration barrier, eV": {"r²SCAN": 2.07, "PBEsol": 2.01, "RPBE": 1.81, "spread": "0.26 eV, or 13% of their mean size"}, "activation energy, with its formation, eV": {"r²SCAN": 3.2, "PBEsol": 3.15, "RPBE": 2.81, "spread": "0.39 eV, or 13% of their mean size"}, "rates": {"r²SCAN unstable mode, i THz": 2.3, "r²SCAN Vineyard prefactor from form 1, in the fixed cell, THz": 340.0, "prefactor in a method with another limiting hop or lowest form, from r²SCAN's vibrations of those, as used, THz": {"PBEsol": 490.0}, "log10 of the passages over one such saddle each way, per second, over the number of defects in the lowest form": {"100 °C": {"r²SCAN": -13.4, "PBEsol": -12.4, "RPBE": -9.9, "spread": 3.5}, "300 °C": {"r²SCAN": -3.7, "PBEsol": -3.0, "RPBE": -1.4, "spread": 2.3}, "400 °C": {"r²SCAN": -1.0, "PBEsol": -0.3, "RPBE": 1.0, "spread": 2.0}}}, "log10 of the defect's own diffusion coefficient at 300 °C, in cm²/s": {"r²SCAN": -18.0, "PBEsol": -18.2, "RPBE": -16.2}, "log10 of δD, in cm³/s": {"100 °C": {"r²SCAN": -49.6, "PBEsol": -49.4, "RPBE": -44.3, "spread": 5.3}, "300 °C": {"r²SCAN": -34.6, "PBEsol": -34.5, "RPBE": -31.1, "spread": 3.5}, "400 °C": {"r²SCAN": -30.4, "PBEsol": -30.3, "RPBE": -27.4, "spread": 3.0}}, "limiting saddle, in r²SCAN": {"moving atoms": [{"element": "Sc", "off the straight line": 0.37, "neighbours": {"Al": "1 at 2.72, 1 at 2.84, 1 at 2.89, 1 at 3.21, 1 at 3.24, 1 at 3.47"}}], "structure": {"elements, in order": "Al30Sc6Al36Sc11", "positions": [[2.0433, 1.4448, 6.5], [2.0433, 4.3345, 6.5], [0.0, 2.8897, 7.9448], [2.0433, 4.3345, 9.3897], [2.0433, 1.4448, 9.3897], [2.0433, 7.2242, 6.5], [2.0433, 10.1139, 6.5], [0.0, 8.6691, 7.9448], [2.0433, 10.1139, 9.3897], [2.0433, 7.2242, 9.3897], [6.13, 1.4448, 6.5], [6.13, 4.3345, 6.5], [4.0866, 2.8897, 7.9448], [6.13, 4.3345, 9.3897], [6.13, 1.4448, 9.3897], [6.13, 7.2242, 6.5], [6.13, 10.1139, 6.5], [4.0866, 8.6691, 7.9448], [6.13, 10.1139, 9.3897], [6.13, 7.2242, 9.3897], [10.2166, 1.4448, 6.5], [10.2166, 4.3345, 6.5], [8.1733, 2.8897, 7.9448], [10.2166, 4.3345, 9.3897], [10.2166, 1.4448, 9.3897], [10.2166, 7.2242, 6.5], [10.2166, 10.1139, 6.5], [8.1733, 8.6691, 7.9448], [10.2166, 10.1139, 9.3897], [10.2166, 7.2242, 9.3897], [0.0, 0.0, 7.9448], [0.0, 5.7794, 7.9448], [4.0866, 0.0, 7.9448], [4.0866, 5.7794, 7.9448], [8.1733, 0.0, 7.9448], [8.1733, 5.7794, 7.9448], [0.0267, -0.0079, 10.9041], [2.0801, 1.4299, 12.3237], [2.0507, 4.2795, 12.2655], [0.0779, 2.6932, 13.6399], [2.0761, 4.0436, 15.121], [-0.0048, 2.9783, 16.2573], [-0.0049, 5.775, 10.8365], [2.0107, 7.2627, 12.337], [1.9715, 10.2257, 12.6368], [-0.0399, 8.5668, 13.8407], [1.628, 9.8134, 15.4697], [1.9673, 7.2131, 15.1476], [4.0821, -0.0065, 10.9339], [6.0824, 1.3994, 12.3485], [6.1213, 4.3132, 12.3422], [4.1089, 2.8902, 13.8171], [6.0798, 4.3001, 15.1087], [5.9708, 1.4202, 15.0821], [4.0871, 5.7958, 10.8434], [6.0979, 7.266, 12.3343], [6.0522, 10.1435, 12.3548], [3.9477, 8.7969, 14.0252], [5.9336, 10.2783, 15.0463], [6.0157, 7.3078, 15.0754], [8.179, -0.0074, 10.8659], [10.2818, 1.409, 12.3214], [10.2182, 4.268, 12.3336], [8.1791, 2.8632, 14.0589], [10.2131, 4.2983, 15.2123], [10.4636, 1.3417, 15.1162], [8.1674, 5.7798, 10.8561], [10.2359, 7.2126, 12.3179], [10.306, 10.1314, 12.3513], [8.1507, 8.7059, 14.1095], [10.3853, 10.1084, 15.065], [10.2547, 7.2223, 15.0923], [-0.0025, 2.8934, 10.8175], [0.0103, 8.6696, 10.847], [0.0298, 5.6453, 13.7117], [4.1079, 2.9057, 10.8307], [2.8258, 0.6571, 15.0111], [4.0569, 8.6731, 10.8875], [4.0135, 5.7897, 13.7036], [8.1705, 2.8848, 10.9049], [8.2271, -0.0056, 13.7475], [8.1718, 8.6711, 10.9184], [8.1696, 5.7863, 13.724]]}}}, "across [001]": "The search found no route that advances without end."}, "for reference, copper's vacancy on (111), calculated alike": {"migration barrier, eV": {"r²SCAN": 0.74, "PBEsol": 0.75, "RPBE": 0.63}, "activation energy, with its formation, eV": {"r²SCAN": 1.61, "PBEsol": 1.68, "RPBE": 1.35}}, "run_times": ["r²SCAN relaxation of the crystal, and its stresses in each functional, in the DFT code (4 atoms): 18 s on 16 vCPUs (AMD EPYC).", "r²SCAN relaxation of the clean face in the DFT code (14 atoms): 8 s on 16 vCPUs (AMD EPYC).", "r²SCAN relaxation (84 atoms): 17 s on 16 vCPUs (AMD EPYC).", "r²SCAN single point, with a search for lower electronic states, in the DFT code (84 atoms): 181 s on 16 vCPUs (AMD EPYC).", "PBEsol single point, with a search for lower electronic states, in the DFT code (84 atoms): 124 s on 16 vCPUs (AMD EPYC).", "RPBE single point, with a search for lower electronic states, in the DFT code (84 atoms): 103 s on 16 vCPUs (AMD EPYC).", "r²SCAN vibrations in the DFT code, 3 runs (83 to 84 atoms): 19 to 186 s each on one H200.", "search for forms and paths on a learned potential, 2 runs (83 atoms): 534 to 1,253 s each on 16 vCPUs (AMD EPYC, Intel Xeon).", "r²SCAN single points on proposed structures in the DFT code, 2 runs (83 atoms): 47 to 87 s each on 16 vCPUs (AMD EPYC).", "r²SCAN relaxation, 4 runs (83 atoms): 10 to 14 s each on one H100.", "r²SCAN relaxation, 4 runs (83 atoms): 11 to 14 s each on one H200.", "r²SCAN climbing-image elastic band in the DFT code, 4 runs (83 atoms): 25 to 38 s each on one H200.", "r²SCAN climbing-image elastic band in the DFT code, 7 runs (83 atoms): 16 to 37 s each on one H100.", "r²SCAN single point, with a search for lower electronic states, in the DFT code, 8 runs (83 atoms): 16 to 28 s each on one H100.", "PBEsol single point, with a search for lower electronic states, in the DFT code, 5 runs (83 atoms): 12 to 15 s each on one H200.", "RPBE single point, with a search for lower electronic states, in the DFT code, 6 runs (83 atoms): 12 to 16 s each on one H200.", "r²SCAN single point, with a search for lower electronic states, in the DFT code, 5 runs (83 atoms): 15 to 24 s each on one H200.", "PBEsol single point, with a search for lower electronic states, in the DFT code, 8 runs (83 atoms): 12 to 16 s each on one H100.", "r²SCAN single points on proposed structures in the DFT code, 2 runs (83 atoms): 17 to 21 s each on one H100.", "RPBE single point, with a search for lower electronic states, in the DFT code, 7 runs (83 atoms): 13 to 16 s each on one H100.", "r²SCAN vibrations, for some of the atoms, in the DFT code, 3 runs (83 atoms): 79 to 81 s each on one H100."]}